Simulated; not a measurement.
{"formula": "Hf2V3Cr", "space_group": "R-3m", "property": "magnetic ground state among collinear orders", "method": {"name": "r²SCAN", "program": "dft", "known_error": "On metals of V to Ni other than oxides and halides in our tests, it told rightly whether a magnet has a net moment or is an antiferromagnet in 82 of 96, made strong magnets' net moments 14% too large on average, and gave moments to 13 of 22 that have no magnetic order. Its competing phases and elements may have used any of our builds. Put on one zero, their energies agreed within 0.13 meV per atom in nine of ten, but about one magnetic run in fifty ended in another state."}, "notes": ["The moments are spins alone, and a site's is that within a sphere whose radius is about 0.4 of its atom's shortest bond.", "The values with spin–orbit coupling rest on a further run, with no atom moved and the spins started along c. All the others leave it out.", "Moments that are too large can reverse the polarisation's sign, as they do in iron.", "r²SCAN puts the magnetic metals Cr, Fe and Co too low in energy beside many of their compounds, so one that has been made can seem unstable, most of all where that element is among its competing phases.", "In our tests r²SCAN made most magnetic metals' net moments too large, a few by over half. A weak moment can be several times too large, and even a large one may not be real."], "caution": "Some of these results are doubtful; see the notes after them.", "values": {"magnetic_order": "ferrimagnetic", "kind_of_order_is_decided_in_this_method": true, "net_moment_μB_per_formula_unit": 1.99, "magnetisation_T": 0.24, "site_moments_μB": {"Hf": 0.15, "V": 1.01, "Cr": -2.2}, "spin_polarisation_at_fermi_level_percent": -30, "with_spin_orbit": {"sizes_of_spin_moments_μB": {"Hf": 0.14, "V": 1.01, "Cr": 2.18}, "net_spin_moment_μB_per_formula_unit": 1.93}, "without_it_on_the_same_k_points": {"sizes_of_spin_moments_μB": {"Hf": 0.16, "V": 1.02, "Cr": 2.18}, "net_spin_moment_μB_per_formula_unit": 2.09}, "list_of_orders": [{"order": "the ground state's order (spins opposed in all of the Cr–V pairs at 2.59 Å and all at 4.49 Å)", "energy_meV_per_magnetic_atom": 0}, {"order": "spins opposed in all of the Cr–V pairs at 2.59 Å and half at 4.49 Å (1.1 μB on only 2/3 of the V)", "energy_meV_per_magnetic_atom": 42}, {"order": "spins opposed in all of the Cr–V pairs at 2.59 Å and none at 4.49 Å (1.2 μB on only 1/3 of the V)", "energy_meV_per_magnetic_atom": 59}, {"order": "spins opposed in half of the Cr–V pairs at 2.59 Å and half at 4.49 Å (0.8 μB on V)", "energy_meV_per_magnetic_atom": 67}]}, "structure": {"cell": {"a": 5.195, "c": 12.655}, "sites": [["Hf", "6c", 0, 0, 0.3752], ["V", "9d", 0.5, 0, 0.5], ["Cr", "3a", 0, 0, 0]], "relaxed_in": "r²SCAN", "starting_structure": "a calculated one from the Alexandria database"}, "ground_state": {"method": "r²SCAN", "program": "dft", "energy_above_hull_meV_per_atom": 10}, "notes_on_the_results": {"notes": ["By their coarse meshes of k-points, the list's energies can be several meV off.", "The polarisation is averaged over about 0.1 eV, and is negative since it favours the minority spin.", "Spins are opposed in all of the Cr–V pairs at 2.59 Å and in none of the V–V pairs at 2.60 Å.", "This is the lowest state found from 22 collinear starts. The list's distances and energies, per V or Cr atom, are from rougher runs with fewer k-points, on one structure close to the final one. With the two compared states relaxed and with the full k-points, this state lies 40 meV per V or Cr atom below the state without moments."]}}